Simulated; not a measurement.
{"formula": "Tl2HfW3O12", "space_group": "R-3m", "property": "Bader charges", "method": {"name": "r²SCAN, with Bader's analysis of the density", "program": "our DFT code", "known_error": "In our tests on over 100 crystals, our DFT code's and VASP's mean charges of an element differed by 0.01 e in the median, and by about 0.3 e at most, in perchlorates, where our DFT code's match a calculation with all the electrons."}, "notes": ["Sites are numbered by element in the order of the structure's list, and are given only where an element's atoms differ by 0.05 e or more.", "A Bader charge is not an oxidation state: in a salt it's usually smaller, and in an alloy it also counts how the atoms share the space.", "Our own script averages the atoms' charges, and gives any maximum of the density on a bond between two like atoms of a non-metal or metalloid to those atoms.", "The values leave out spin–orbit coupling.", "The remaining notes are on the crystal's structure and ground state.", "In a wide-gap oxide of Ti, V, Nb, Ta, Mo or W, the gap in r²SCAN is typically 0 to 15% below the measured edge of absorption, by our tests.", "With spin–orbit coupling a gap in r²SCAN is usually too narrow, so it needn't be nearer the real one than the gap without."], "structure": {"cell": {"a": 7.309, "c": 18.26}, "sites": [["Tl", "6c", 0, 0, 0.3408], ["Hf", "3a", 0, 0, 0], ["W", "9d", 0.5, 0, 0.5], ["O", "18h", 0.1214, 0.8786, 0.1843], ["O", "18h", 0.1327, 0.8673, 0.9338]], "relaxed_in": "r²SCAN", "starting_structure": "a calculated one from the Alexandria database"}, "values": {"mean_charges_e": {"Tl": 0.87, "Hf": 2.76, "W": 3.2, "O": -1.17}, "charges_of_unlike_sites_e": {"O1": -1.14, "O2": -1.21}, "mean_basin_volumes_Å3": {"Tl": 33.8, "Hf": 9.9, "W": 8.5, "O": 14.6}}, "ground_state": {"method": "r²SCAN", "program": "our DFT code", "energy_above_hull_meV_per_atom": 22, "magnetic_order": "none"}, "run_times": {"this_property": ["Our DFT code, r²SCAN single point with Bader charges (18 atoms, 5×5×5 k-mesh): 27 s on 4 vCPUs (Intel Xeon)."]}}